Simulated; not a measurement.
{"material": "amorphous SiO₂/largely crystalline HfO₂ with an oxide layer of 75% Rb and 25% Y", "family": "dipole layers between amorphous silica and largely crystalline hafnia", "design": {"dopant": "Rb", "codopant": "Y", "share": 25}, "added_cations_1e14_per_cm2": {"Rb": 5.44, "Y": 1.81}, "method": "Learned potentials made this structure. NEP89 quenched the two films, and PET-MAD relaxed them, and then, with every mass set to 25 u, melted the middle of the stack at 5000 K, held it at 3200 K for 4.5 ps, cooled it to 1400 K in 9 ps and then to 100 K, and relaxed it. r²SCAN at 500 eV (PAW, Γ point, dipole correction) then relaxed it for up to 12 steps, towards 0.12 eV/Å. Atoms tagged 0 stayed where the potentials put them, and those tagged 2 moved as one body. The undoped stacks' and crystalline oxides' values were calculated beforehand in the DFT code, with the same PAW files. A threshold shift is the vacuum step of a blank, which is the same stack with a layer of HfO₂, less this stack's.", "check_against_measurements": "This method missed its check: for six elements, differences between mean shifts were 0.32 V off, where 0.25 was allowed and predicting no change gives 0.44. That supports a large change's direction, and not its size. The other quantities are unchecked. No measured shift was compared for Rb. Measured with Y alone, in other stacks: −0.14 V for 0.1 nm of its oxide, and −0.22 V for 0.7 nm (Zheng et al., IEEE Transactions on Electron Devices, 2022).", "limits": "There is no silicon channel, gate metal or fixed charge, and the layer was put at the interface by hand. The potentials have no explicit long-range electrostatics. PET-MAD's energies favour large dipoles more than r²SCAN's do, so it probably exaggerates differences between layers. The slab's free faces can set its gap. The melt's height is fixed by an assumed volume for each oxide, which the added thickness mostly repeats.", "note": "This is one small glass. Its step scatters from glass to glass by 0.6 to 1.2 V, depending on the layer, so only the mean of many is a prediction. A state's shares are as the DFT code divides it among the atoms, and another division would give other shares.", "zero_of_the_shifts": "The blank only adds HfO₂ to HfO₂, which should shift nothing, yet its vacuum step lies 0.26 ± 0.05 V from that of the stack with no layer, for an unknown cause. So the zero of these shifts is unsure by about that much, and those from the blank were mostly more negative than the measured ones.", "threshold_shift_of_all_cells_V": {"mean": -1.668, "standard_error": 0.107, "cells": 122, "mean_from_the_stack_with_no_layer": -1.406}, "r2SCAN": {"vacuum_step_hafnia_less_silica_eV": 2.504, "slab_gap_eV": 1.834, "highest_filled_state_shares": {"O": 0.96, "Si": 0.0, "Hf": 0.04, "Y": 0.0, "Rb": 0.0}, "lowest_empty_state_shares": {"O": 0.72, "Si": 0.25, "Hf": 0.0, "Y": 0.0, "Rb": 0.03}, "threshold_shift_V": -4.164, "largest_force_left_eV_per_angstrom": 0.055, "dopants": {"Rb": {"effective_coordination_number": 4.62, "oxygen_bond_angstrom": 2.88, "share_of_its_oxygens_on_Si": 0.35, "share_of_its_oxygens_on_Hf": 0.65}, "Y": {"effective_coordination_number": 4.79, "oxygen_bond_angstrom": 2.215, "share_of_its_oxygens_on_Si": 0.18, "share_of_its_oxygens_on_Hf": 0.82}}, "Si_O_Si_bridges": 47, "oxygens_on_one_Si": 2, "O_O_bonds": 0}, "structure_from_the_learned_potentials": {"cell_angstrom": [10.5, 10.5, 29.0], "elements": "O O O O O O Si O O O O Si O Si O O O O O O Si Si O O O Si O O Si Si O O Si O O O Si Si O O O Si O Si O Si O O O O O Si Si Si O O Si Si O Si O Si O Si O O O Si O O O Si O Hf Hf O O Hf O Hf Hf O O Hf O O Hf O O O O O Hf Hf Hf O O O O O O Hf O Hf O O O Hf O Hf O Hf Hf Hf O O Hf O O O O O O Hf O O O O O O O O Hf O O O Hf Hf O O Hf Hf O O O O Y Rb Rb Rb Y Rb O O Rb O Rb O", "tags": "01110010100100101010101110010100001011001011010001100111001001001101110112221122112222222111111122212222122211122111112121111222112112212122211111111111111111", "positions_angstrom": [[5.513, 0.102, 5.323], [9.648, 0.656, 9.622], [0.029, 6.402, 11.963], [6.297, 7.064, 10.018], [1.048, 9.253, 6.086], [4.401, 6.578, 8.211], [4.32, 3.608, 9.434], [0.268, 1.223, 5.282], [5.695, 0.985, 12.301], [9.171, 1.807, 7.268], [7.974, 6.078, 5.154], [5.651, 2.594, 11.818], [6.774, 4.021, 6.132], [9.333, 6.546, 7.895], [8.162, 0.114, 11.772], [2.059, 8.61, 8.4], [9.729, 8.76, 10.831], [5.366, 3.629, 8.214], [9.338, 6.515, 9.535], [2.837, 3.448, 8.773], [5.123, 7.688, 9.101], [8.251, 4.642, 5.932], [4.333, 4.96, 10.378], [8.029, 6.972, 11.893], [7.031, 3.289, 11.835], [6.03, 10.327, 8.337], [4.247, 4.987, 6.169], [6.402, 0.077, 9.879], [10.263, 1.562, 8.42], [2.522, 8.749, 9.948], [8.074, 7.434, 7.341], [4.642, 2.486, 5.914], [9.298, 1.867, 5.648], [9.106, 3.44, 5.21], [0.227, 0.441, 12.046], [2.879, 0.58, 5.822], [6.588, 10.399, 11.484], [1.54, 6.077, 11.392], [4.71, 0.629, 7.796], [7.489, 8.835, 5.227], [4.533, 3.656, 12.608], [4.408, 0.924, 6.206], [1.881, 7.471, 10.695], [1.814, 0.847, 11.775], [7.22, 0.104, 7.283], [4.306, 5.169, 11.996], [5.75, 8.758, 8.1], [9.016, 5.047, 7.321], [2.831, 7.26, 6.266], [1.806, 2.26, 10.926], [2.244, 10.148, 10.695], [1.318, 0.357, 6.202], [1.547, 7.996, 6.993], [1.561, 3.364, 9.793], [2.775, 5.666, 12.412], [1.328, 4.839, 10.395], [7.268, 7.373, 5.907], [4.265, 6.544, 6.589], [6.192, 8.879, 11.998], [5.257, 3.793, 6.601], [1.049, 0.831, 7.739], [6.459, 7.306, 11.605], [5.643, 7.14, 5.947], [7.098, 10.354, 5.671], [4.83, 2.42, 10.389], [4.117, 8.484, 10.076], [0.276, 7.023, 7.275], [9.588, 10.375, 11.056], [5.399, 6.336, 12.388], [0.2, 3.008, 8.996], [8.124, 0.929, 5.01], [9.414, 7.185, 11.035], [1.61, 1.911, 19.787], [0.34, 1.893, 23.56], [0.341, 7.148, 23.558], [5.593, 3.046, 23.981], [0.679, 9.722, 18.325], [5.094, 1.58, 17.452], [9.094, 8.298, 23.982], [9.091, 9.733, 22.454], [10.274, 0.974, 19.416], [9.075, 9.953, 20.35], [2.086, 8.296, 23.984], [7.34, 7.15, 23.563], [7.34, 0.644, 21.973], [3.84, 0.644, 21.971], [2.091, 4.482, 22.461], [5.591, 8.298, 23.99], [9.091, 5.856, 23.931], [5.601, 4.637, 20.33], [3.605, 2.555, 18.396], [5.868, 7.169, 16.536], [5.506, 5.21, 16.972], [2.387, 8.896, 18.766], [5.402, 8.582, 17.9], [0.57, 4.871, 18.061], [7.344, 3.37, 22.166], [3.841, 5.895, 21.976], [0.344, 5.887, 21.978], [7.214, 5.29, 18.262], [0.342, 3.361, 22.169], [3.84, 7.146, 23.562], [5.588, 0.606, 23.928], [2.09, 9.731, 22.453], [4.52, 1.363, 15.596], [0.34, 8.611, 22.16], [2.093, 5.854, 23.932], [5.592, 4.487, 22.457], [0.218, 1.962, 17.682], [3.472, 1.181, 19.996], [3.808, 10.484, 18.435], [5.59, 9.734, 22.459], [9.094, 4.484, 22.46], [7.111, 3.517, 19.394], [3.456, 8.39, 17.137], [8.973, 4.752, 20.31], [1.687, 3.224, 17.957], [5.676, 9.778, 20.36], [2.089, 3.043, 23.989], [7.389, 8.489, 18.623], [3.841, 3.369, 22.172], [1.989, 3.274, 15.986], [2.103, 4.615, 20.332], [3.757, 5.788, 19.828], [8.806, 0.196, 17.988], [9.09, 0.603, 23.926], [3.842, 8.618, 22.173], [0.34, 0.637, 21.975], [5.067, 7.277, 19.402], [8.521, 2.067, 19.671], [7.34, 5.896, 21.978], [2.091, 7.063, 19.516], [9.354, 8.769, 17.985], [9.091, 3.046, 23.986], [5.589, 5.856, 23.931], [6.246, 10.458, 17.552], [7.341, 1.9, 23.556], [0.291, 5.708, 19.805], [7.34, 8.618, 22.172], [2.089, 0.601, 23.925], [3.84, 1.896, 23.557], [7.263, 0.193, 19.584], [2.35, 9.966, 20.428], [9.627, 7.235, 19.329], [4.864, 4.495, 15.288], [2.597, 1.04, 13.13], [7.44, 6.705, 19.888], [7.968, 3.71, 9.512], [4.546, 9.445, 14.442], [1.875, 6.306, 16.075], [3.525, 2.902, 14.626], [8.3, 6.389, 15.141], [6.368, 3.176, 17.418], [3.808, 5.193, 17.934], [8.554, 2.065, 16.102], [9.79, 8.184, 16.232], [1.096, 0.146, 15.661], [5.849, 1.831, 19.593]]}, "structure_after_r2SCAN": {"cell_angstrom": [10.5, 10.5, 29.0], "elements": "O O O O O O Si O O O O Si O Si O O O O O O Si Si O O O Si O O Si Si O O Si O O O Si Si O O O Si O Si O Si O O O O O Si Si Si O O Si Si O Si O Si O Si O O O Si O O O Si O Hf Hf O O Hf O Hf Hf O O Hf O O Hf O O O O O Hf Hf Hf O O O O O O Hf O Hf O O O Hf O Hf O Hf Hf Hf O O Hf O O O O O O Hf O O O O O O O O Hf O O O Hf Hf O O Hf Hf O O O O Y Rb Rb Rb Y Rb O O Rb O Rb O", "tags": "01110010100100101010101110010100001011001011010001100111001001001101110112221122112222222111111122212222122211122111112121111222112112212122211111111111111111", "positions_angstrom": [[5.513, 0.102, 5.323], [9.613, 0.653, 9.595], [0.052, 6.416, 11.941], [6.261, 7.017, 10.025], [1.048, 9.253, 6.086], [4.401, 6.578, 8.211], [4.319, 3.576, 9.452], [0.268, 1.223, 5.282], [5.592, 0.868, 12.286], [9.171, 1.807, 7.268], [7.974, 6.078, 5.154], [5.535, 2.472, 11.827], [6.774, 4.021, 6.132], [9.333, 6.546, 7.895], [8.104, 0.086, 11.76], [2.059, 8.61, 8.4], [9.683, 8.749, 10.791], [5.366, 3.629, 8.214], [9.357, 6.515, 9.518], [2.837, 3.448, 8.773], [5.122, 7.688, 9.115], [8.251, 4.642, 5.932], [4.339, 4.89, 10.429], [8.026, 6.878, 11.832], [6.932, 3.138, 11.853], [6.03, 10.327, 8.337], [4.247, 4.987, 6.169], [6.389, 0.041, 9.876], [10.263, 1.562, 8.42], [2.516, 8.724, 9.95], [8.074, 7.434, 7.341], [4.642, 2.486, 5.914], [9.298, 1.867, 5.648], [9.106, 3.44, 5.21], [0.153, 0.432, 12.006], [2.879, 0.58, 5.822], [6.532, 10.323, 11.493], [1.552, 6.047, 11.39], [4.71, 0.629, 7.796], [7.489, 8.835, 5.227], [4.434, 3.511, 12.592], [4.408, 0.924, 6.206], [1.921, 7.411, 10.65], [1.734, 0.812, 11.725], [7.22, 0.104, 7.283], [4.29, 5.063, 12.078], [5.75, 8.758, 8.1], [9.016, 5.047, 7.321], [2.831, 7.26, 6.266], [1.731, 2.199, 10.838], [2.164, 10.107, 10.66], [1.318, 0.357, 6.202], [1.547, 7.996, 6.993], [1.545, 3.356, 9.765], [2.76, 5.624, 12.413], [1.301, 4.808, 10.397], [7.268, 7.373, 5.907], [4.265, 6.544, 6.589], [6.187, 8.793, 11.986], [5.257, 3.793, 6.601], [1.049, 0.831, 7.739], [6.452, 7.219, 11.63], [5.643, 7.14, 5.947], [7.098, 10.354, 5.671], [4.781, 2.331, 10.348], [4.116, 8.514, 10.058], [0.276, 7.023, 7.275], [9.521, 10.358, 11.034], [5.413, 6.225, 12.398], [0.192, 3.028, 8.934], [8.124, 0.929, 5.01], [9.413, 7.172, 11.04], [0.885, 1.624, 19.638], [-0.391, 1.55, 23.4], [-0.39, 6.805, 23.398], [4.862, 2.704, 23.821], [-0.058, 9.406, 18.128], [4.471, 1.372, 17.417], [8.363, 7.955, 23.823], [8.36, 9.39, 22.294], [9.58, 0.664, 19.261], [8.397, 9.631, 20.196], [1.354, 7.953, 23.824], [6.609, 6.807, 23.403], [6.609, 0.301, 21.813], [3.108, 0.301, 21.811], [1.359, 4.139, 22.301], [4.86, 7.954, 23.83], [8.36, 5.513, 23.771], [4.87, 4.284, 20.168], [2.913, 2.267, 18.309], [5.142, 7.048, 16.549], [4.871, 5.118, 16.879], [1.612, 8.564, 18.648], [4.641, 8.427, 18.013], [-0.136, 4.615, 17.872], [6.613, 3.027, 22.006], [3.109, 5.552, 21.816], [-0.388, 5.544, 21.818], [6.544, 5.066, 18.155], [-0.389, 3.018, 22.009], [3.109, 6.803, 23.402], [4.856, 0.263, 23.768], [1.358, 9.388, 22.293], [4.056, 1.222, 15.499], [-0.391, 8.268, 22.0], [1.362, 5.511, 23.772], [4.861, 4.144, 22.297], [-0.456, 1.698, 17.508], [2.724, 0.871, 19.873], [3.101, 10.181, 18.309], [4.859, 9.392, 22.299], [8.363, 4.142, 22.3], [6.467, 3.256, 19.29], [2.726, 8.11, 17.062], [8.259, 4.449, 20.141], [1.008, 2.961, 17.861], [4.934, 9.447, 20.137], [1.357, 2.7, 23.829], [6.677, 8.26, 18.548], [3.11, 3.026, 22.012], [1.455, 3.013, 15.878], [1.377, 4.266, 20.118], [3.067, 5.437, 19.688], [8.088, -0.079, 17.855], [8.358, 0.26, 23.767], [3.11, 8.275, 22.014], [-0.391, 0.294, 21.815], [4.395, 6.911, 19.344], [7.859, 1.765, 19.557], [6.608, 5.553, 21.819], [1.375, 6.736, 19.408], [8.602, 8.481, 17.79], [8.36, 2.702, 23.826], [4.858, 5.512, 23.771], [5.547, 10.202, 17.423], [6.61, 1.557, 23.396], [-0.406, 5.424, 19.659], [6.608, 8.275, 22.012], [1.358, 0.258, 23.765], [3.108, 1.553, 23.397], [6.6, -0.089, 19.479], [1.569, 9.68, 20.264], [8.93, 6.918, 19.087], [4.323, 4.502, 15.093], [2.517, 1.021, 13.05], [6.748, 6.466, 19.797], [8.014, 3.859, 9.726], [4.537, 9.145, 14.679], [1.371, 6.046, 15.909], [3.091, 2.786, 14.583], [8.357, 5.285, 16.065], [5.756, 2.933, 17.301], [3.133, 4.905, 17.763], [7.778, 1.511, 15.867], [8.994, 7.864, 16.043], [0.838, -0.023, 15.682], [5.206, 1.547, 19.469]]}, "run_times": ["melt and quench of 2 cells with the learned potential PET-MAD, 64 runs (158 atoms): 3,027 to 5,849 s each on 4 vCPUs (AMD EPYC).", "r²SCAN relaxation, 123 runs (158 atoms): 144 to 1,060 s each on 16 vCPUs (AMD EPYC, Intel Xeon).", "HSE06 single point, 4 runs (158 atoms): 428 to 952 s each on 16 vCPUs (AMD EPYC, Intel Xeon)."]}